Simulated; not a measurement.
{"formula": "BaCoGa2", "space_group": "Cmcm", "property": "orbital make-up of the electronic states", "method": {"name": "r²SCAN, with Löwdin's projections of the states", "program": "our DFT code", "known_error": "In our tests on 61 crystals, our DFT code and VASP agreed within 0.05 eV on a centre and 1 point on a share nine times in ten, but another choice of orbitals often changes a share by 10 to 60% of itself, and typically moves a centre by 0.1 eV, or by 0.3 for an early metal's d and 0.7 for a metal's p."}, "notes": ["Our DFT code projects the states on free atoms' orbitals, made orthogonal by Löwdin's method, and our own script averages over energy, so counts and shares are approximate.", "A shell's centre is the mean energy of the middle 80% of its filled states, over all its element's atoms, and its marks are the means around their 10% and 90% points. Its count includes its share of the bonds, so a formally empty shell has one too.", "Energies are from the Fermi level, and states are counted down to −12 eV, or −17 for Ba 5p, Ga 4s and Ga 4p. A shell may have gaps between its marks, so its centre is a mean and needn't be a level. Weight in a distant band can pull a mark far out, and the centre too.", "Densities of states are of both spins, and are converged to about 5%, except beside narrow peaks and in dips. Those at the Fermi level are averaged over about 0.1 eV, so beside a steep edge they take in its tail.", "The rest of the states lies in shells that aren't named, such as most elements' outer s, or in no orbital, as between the atoms. Most metals' empty p shells aren't projected on, so their neighbours' counts and shares take in part of that weight.", "The empty d shell of Ba is projected on for the shares, and not for the counts.", "The d shell of Ba is wide enough to take in part of the neighbours' states, so its weight at the Fermi level can be too high.", "These states are calculated without spin–orbit coupling, which would split Ba 5p.", "The remaining notes are on the crystal's structure and ground state.", "r²SCAN puts the magnetic metals Cr, Fe and Co too low in energy beside many of their compounds, so one that has been made can seem unstable, most of all where that element is among its competing phases."], "caution": "The crystal's structure or ground state is in some doubt; see the notes after the results.", "structure": {"cell": {"a": 4.071, "b": 12.274, "c": 7.264}, "sites": [["Ba", "4c", 0, 0.0441, 0.25], ["Co", "4c", 0, 0.7659, 0.25], ["Ga", "8f", 0, 0.3144, 0.0649]], "relaxed_in": "r²SCAN", "starting_structure": "a calculated one from the Alexandria database"}, "values": {"filled_shells": {"Ba 5p": {"electrons_per_atom": 5.9, "centre_eV": -13.86, "lower_mark_eV": -14.3, "upper_mark_eV": -13.3}, "Co 3d": {"electrons_per_atom": 7.8, "centre_eV": -2.15, "lower_mark_eV": -3.5, "upper_mark_eV": -0.8}, "Ga 4s": {"electrons_per_atom": 1.3, "centre_eV": -6.27, "lower_mark_eV": -8.9, "upper_mark_eV": -2.0}, "Ga 4p": {"electrons_per_atom": 2.6, "centre_eV": -2.69, "lower_mark_eV": -7.7, "upper_mark_eV": -0.5}}, "states_at_the_fermi_level_per_eV_per_atom": 0.45, "mean_states_per_eV_per_atom_in_ranges_from_the_fermi_level": {"−1.5 to 0 eV": 0.78, "−0.3 to 0 eV": 0.57, "0 to 0.3 eV": 0.45, "0 to 1.5 eV": 0.57}, "shares_at_the_fermi_level_percent": {"Co 3d": 35, "Ga 4p": 34, "Ba 5d": 22, "Ga 4s": 2, "the rest": 6}, "states_at_the_fermi_level_per_eV_per_atom_of_its_element": {"Ba 5d": 0.41, "Co 3d": 0.64, "Ga 4s": 0.021, "Ga 4p": 0.31}}, "ground_state": {"method": "r²SCAN", "program": "our DFT code", "energy_above_hull_meV_per_atom": 159, "magnetic_order": "antiferromagnetic"}, "notes_on_the_results": {"notes": ["Within 1.5 eV of the Fermi level the density of states, per eV and atom and averaged over about 0.1 eV, is highest (1.45) at the lower end of that range. Within 1.5 eV of the Fermi level it is lowest (0.40) at +0.10 eV.", "The remaining notes are on the crystal's structure and ground state.", "Only some starts reach its moments, and DFT often gives such a metal moments that the real one lacks, so this one's may not be real."]}, "run_times": {"this_property": ["Our DFT code, r²SCAN single point with density of states, 2 runs (8 atoms, 405 k-points, 2,601-point k-mesh for the density of states, spin-polarised): 3.0 to 8.8 min each on 16 vCPUs.", "Of these, the runs added for the analysis of the shells (methods run: r²SCAN) used 48 vCPU-minutes.", "Of these, the runs added for the analysis of the Fermi level (methods run: r²SCAN) used 2.3 vCPU-hours.", "A calculation may also rest on runs that weren't added for it."]}}